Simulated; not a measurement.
{"formula": "OsSbSe", "space_group": "P2_1/c", "property": "point defect", "of": {"defect": "O on Se's site"}, "method": {"name": "r²SCAN supercell at one k-point, searched from several starting structures in PBEsol, corrected for its size, and set against HSE06's band edges", "program": "VASP 6.6.1, with our DFT code for the band edges and the permittivity, and pydefect 0.10.1 for the correction"}, "notes": ["Charges from +4 to −2 were calculated, in a supercell of 48 atoms whose images lie 9.5 Å apart. There, at one mean-value k-point, away from Γ, VASP relaxed 22 defect structures with PBEsol, and then, with r²SCAN, the best at each charge that the defect held. A relaxation stops, often at its first step in the second functional, once it is predicted to gain under 4 meV more in the first or 8 meV in the second, and that gain is counted. One that runs out of steps may have up to 50 meV left. The size correction (after Kumagai and Oba) uses a static permittivity of 24 to 26 by axis.", "O₂ is taken as no richer than at 1000 K and 1 bar, and all else is at 0 K.", "The remaining notes are on the crystal's structure and ground state.", "The gap in r²SCAN is typically 20 to 30% too narrow, by our tests.", "With spin–orbit coupling a gap in r²SCAN is usually too narrow, so it needn't be nearer the real one than the gap without."], "caution": "Some of these results are doubtful; see the notes after them.", "structure": {"cell": {"a": 6.414, "b": 6.338, "c": 6.454, "beta": 112.8}, "sites": [["Os", "4e", 0.2131, 0.0053, 0.2001], ["Sb", "4e", 0.3553, 0.635, 0.121], ["Se", "4e", 0.1502, 0.1331, 0.8175]], "relaxed_in": "r²SCAN", "starting_structure": "a calculated one from the Materials Project"}, "values": {"host_band_gap_eV": 1.79, "stable_charges": [0, -2], "further_charges_may_be_stable": true, "transition_levels": [{"charges": "0/-2", "above_valence_band_eV": 1.38, "below_conduction_band_eV": 0.41}], "formation_energy_with_fermi_level_at_valence_band_top_eV": {"+4": 3.6, "+3": 3.13, "0": 2.7, "-1": 4.28, "-2": 5.46}, "formation_energy_with_fermi_level_in_mid_gap_eV": 2.7, "growth_for_these_energies": {"favours_the_defect": "most", "chemical_potentials_from_elements_at_0_K_eV": {"O": -2.28, "Se": -0.63}, "in_equilibrium_with": ["elemental Os", "solid OsSb₂ from the Materials Project", "solid Sb₂O₃ from the Materials Project"]}, "capture_of_a_carrier": {"charge_before": -2, "captures": "hole", "zero_phonon_line_eV": 1.18, "relaxation_energy_eV": 0.33, "mean_phonon_energy_meV": 17, "huang_rhys_factor": 19.2, "classical_barrier_to_nonradiative_capture_eV": 0.56, "emission_peak_if_radiative_eV": 0.86, "emission_width_at_300_K_eV": 0.31}}, "ground_state": {"method": "r²SCAN", "program": "our DFT code", "energy_above_hull_meV_per_atom": 0, "magnetic_order": "none"}, "notes_on_the_results": {"notes": ["Aligned by the mean electrostatic potential, HSE06's valence-band top lies 0.37 eV below r²SCAN's, and its conduction-band bottom 0.18 eV above r²SCAN's, whose gap is 1.24 eV with the supercell's settings. These values leave out spin–orbit coupling, which narrows the ground state's gap by 0.12 eV. Unless it is said below, a deep level stays put while those edges move, so its depth changes by that edge's shift.", "The level (0/−2) takes more than one electron at once (negative U), and there the charge −1 lies 0.20 eV higher. It isn't clear whether one of its orbitals shifts with a band edge from r²SCAN to HSE06, which leaves its donor level (between 1.37 and 1.79 eV below the conduction-band bottom) unsettled.", "At a charge of 0, it has 2 Os at 2.11 to 2.18 Å and 1 Sb at 2.63 Å, where Se had 3 Os at 2.45 to 2.50 Å and 1 Sb at 2.74 Å (of which 1 Os is now 2.88 Å away), and lies 0.3 Å off the site. At a charge of −2, it has 1 Sb at 2.07 Å and 1 Os at 2.29 Å, where Se had 3 Os at 2.45 to 2.50 Å and 1 Sb at 2.74 Å (of which 2 Os are now 2.86 to 3.09 Å away), and lies 0.5 Å off the site.", "At a charge of −2 the defect can capture a hole from the valence-band top, which frees 1.18 eV. The atoms then move, by 7.2 amu^½ Å in mass-weighted distance, and give 0.33 eV to phonons, so the emission peaks at 0.86 eV. Of that relaxation, 0.05 eV is the correction for the cell's size, mostly for the ions' polarisation beyond it. The motion and its forces are only those within the cell. By the forces that set off that motion, the phonons' mean energy is 17 meV, and so the Huang–Rhys factor is 19. That makes the band 0.18 eV wide at half its height in the cold, and 0.31 eV at 300 K. The two states' parabolas cross 0.56 eV up, which is the classical barrier to capture without light. Any error in HSE06's gap passes into these energies. This capture is at the level (−1/−2), 1.18 eV above the valence-band top and 0.61 eV below the conduction-band bottom. That isn't among the levels above, since the state at a charge of −1 misses being stable by 0.20 eV where it comes nearest. In that state, with one unpaired electron and 59% of the atoms' spin on one Sb and four Os, it has 2 Os at 2.10 to 2.16 Å and 1 Sb at 2.60 Å, where Se had 3 Os at 2.45 to 2.50 Å and 1 Sb at 2.74 Å (of which 1 Os is now 2.88 Å away), and lies 0.4 Å off the site. Stiff modes rule the phonons' mean energy, so the Huang–Rhys factor is a lower bound. In our tests in GaN, this method's emission peaks were 0.15 to 0.9 eV too low.", "These further numbers aren't settled. A state at a charge of +1 isn't counted, since a carrier is too loosely held for this method to be trusted on its energy. If it is counted, then by r²SCAN's own states, at +4, +3, +2, +1, 0, −1 and −2, (+1/0) lies 0.04 eV above the valence-band top. A carrier in a wide orbital is counted from its band edge there, and moves with it from r²SCAN to HSE06. The energy of so spread a hole depends on the cell. At its one k-point, the perfect crystal's highest filled level lies 0.18 eV below the valence-band top.", "These numbers aren't settled, and are only for information. With the Fermi level at the valence-band top, the formation energy came out at 2.81 eV at a charge of +2.", "At a charge of +4 and +3, where it isn't stable, the last carriers may be the band's own, which only so small a cell holds near the defect. An electron that might trap itself beside it wasn't sought. Only the nearest neighbours are listed, so longer bonds may be left out."], "on_the_method": {"known_error": "This sort of defect wasn't checked systematically, but donors' levels deeper than 0.1 eV were 0.4 eV from measured ones on average, and anion vacancies' 0.6 eV; formation energies were 0.5 eV off for Schottky and Frenkel pairs, nearly all in halides, and a like calculation of neutral oxygen vacancies was 0.8 eV off."}}, "run_times": {"this_property": ["Our DFT code, r²SCAN single point (12 atoms, 40 k-points): 10 s on 4 vCPUs (Intel Xeon).", "Our DFT code, HSE06 single point with band energies (12 atoms, 72 k-points, bands at 7 k-points): 4.8 min on 16 vCPUs (Intel Xeon).", "Our DFT code, r²SCAN single point with band energies (12 atoms, 80 k-points, bands at 4 k-points): 17 s on 4 vCPUs (Intel Xeon).", "Our DFT code, r²SCAN DFPT Γ-point phonons, permittivity and Born charges with their ground state (12 atoms, 96 k-points, further k-points of its own for the field's response): 1.8 min on 16 vCPUs (Intel Xeon).", "pydefect, finite-size charge corrections, 28 runs: 2 to 3 s each on 4 vCPUs (AMD EPYC), summing to 67 s.", "Its runs, timed or not, include those on the perfect crystal, and any on an element, but not those behind its hull of competing phases."]}}